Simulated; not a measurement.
{"formula": "Na2CeCu2S4", "space_group": "C2/m", "property": "refractive index and optical absorption", "method": {"name": "r²SCAN by independent particles, moved to HSE06's gap, without excitons, local fields, phonons or spin–orbit coupling", "program": "dft", "known_error": "In our tests on 54 crystals with direct gaps over 1.2 eV, it missed the refractive index measured below the gap by 3% on average, while Abbe numbers were about a quarter too high, and absorption near the edge was often only half the measured."}, "notes": ["The onsets share the error of HSE06's gap. In our three tests on gaps that end in an empty f level, HSE06 without spin–orbit coupling lay 0 to 1.1 eV above the measured optical gap.", "The remaining notes are on the crystal's structure and ground state.", "r²SCAN leaves the 4f electron of trivalent Ce at the Fermi level, which can make an insulator a metal. A partly filled 4f shell has several states in r²SCAN, and a calculation can end in one that is up to 0.1 eV per atom above the lowest.", "r²SCAN puts Cu's and Ag's filled d levels too high, so such a compound's gap is typically 0.6 to 1.1 eV too narrow, and can close."], "caution": "Some of these results are doubtful; see the notes after them.", "structure": {"cell": {"a": 14.146, "b": 3.88, "c": 7.261, "beta": 114.24}, "sites": [["Na", "4i", 0.1347, 0, 0.5657], ["Ce", "2a", 0, 0, 0], ["Cu", "4i", 0.318, 0, 0.012], ["S", "4i", 0.2115, 0, 0.1949], ["S", "4i", 0.4862, 0, 0.2536]], "relaxed_in": "r²SCAN", "starting_structure": "a calculated one from the Alexandria database"}, "values": {"refractive_index_at_long_wavelengths": 2.61, "electronic_permittivity": 6.8, "refractive_index_at_589_nm": 3.08, "refractive_index_at_589_nm_by_polarisation": {"perpendicular to the ab plane": 2.71, "along b": 2.87, "along a": 3.61}, "birefringence_at_long_wavelengths": 0.505, "birefringence_at_589_nm": 0.894, "abbe_number": null, "onset_of_direct_absorption_at_1_per_μm_eV": 1.46, "onset_above_band_gap_eV": 0.15, "onset_of_direct_absorption_at_10_per_μm_eV": 2.06, "direct_absorption_at_589_nm_per_μm": 13, "efficiency_of_an_ideal_solar_cell_0.5_μm_thick_by_direct_absorption_percent": 25.7}, "ground_state": {"method": "r²SCAN", "program": "dft", "energy_above_hull_meV_per_atom": 1, "magnetic_order": "none"}, "notes_on_the_results": {"notes": ["Every transition is moved up by 1.03 eV, which makes the least direct gap 1.46 eV, as in HSE06. The band gap in HSE06 is 1.30 eV, and without phonons nothing is absorbed between the two.", "The transition across r²SCAN's least direct gap, at Γ, is forbidden or nearly so: its Kane energy 2|p|²/m is under 0.01 eV. The first transition at that point whose mean Kane energy is 1 eV or more lies 2.43 eV higher.", "Some polarisation reaches 1 per μm at 1.46 eV, and at 1.95 eV all of them do, a spread of 0.49 eV. The first polarisation lies along b and the last perpendicular to the ab plane, 90° apart. In between, the strongest absorption falls back to 1.6 per μm, at 1.67 eV.", "Up to 8 eV, the mean ε₂, smoothed by 0.1 eV, has peaks of 6.3 at 2.9 eV, 5.5 at 4.6 eV, 5.5 at 5.3 eV and 7.4 at 7.6 eV.", "Light of 589 nm lies above the direct gap, so the index there is the real part of a complex one, which we haven't tested and which can change fast with the wavelength. The mean index doesn't rise from 656 nm to 486, where it is 3.16 and 2.99, so it has no Abbe number.", "Sunlight (AM1.5G) offers 35.8 mA/cm² above the band gap of 1.30 eV, of which a film 500 nm thick on a mirror, with no reflection at its front, absorbs 27.9 by direct transitions. With only the radiative loss of a perfect absorber with that gap, a film's efficiency would be 25.7%. That is as uncertain as the absorption near the edge.", "The shift exceeds the gap that it corrects, so the strength of the absorption near the edge is uncertain. r²SCAN misplaces the f levels of Ce, so the transitions from or to them are unreliable.", "Spin–orbit coupling, which is left out, narrows the least direct gap by 0.07 eV, and may move the onsets by as much.", "The remaining notes are on the crystal's structure and ground state.", "Its Ce comes out tetravalent, with no moment, which is doubtful in a compound without N, O, F or Cl: in our tests Ce was trivalent in all 30 such compounds that had a gap and a measured structure, though most of their formulas ask for that. So the real crystal, if it exists, may have moments on Ce, and then a narrower gap or none, whatever the method's usual error."]}, "run_times": {"this_property": ["HSE06 single point with band energies (9 atoms, 108 k-points, bands at 6 k-points): 3.5 min on 16 vCPUs (Intel Xeon).", "r²SCAN single point with independent-particle optics (9 atoms, 200 k-points, 100-point k-mesh for the optics, 94 bands, k·p interpolation between the k-points): 75 s on 4 vCPUs (Intel Xeon).", "r²SCAN single point with independent-particle optics (9 atoms, 200 k-points, 1 k-point for the optics, 24 empty bands): 61 s on 4 vCPUs (Intel Xeon).", "Together these used 65 vCPU-minutes."]}}